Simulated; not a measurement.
{"formula": "LaNi5", "space_group": "P6/mmm", "property": "the elastic constants, and the bulk, shear and Young's moduli", "method": {"name": "small strains, starting from the crystal as relaxed in optB88-vdW", "program": "VASP 6.6.1", "run_in": "optB88-vdW", "as_run": ["VASP strained the relaxed crystal, in optB88-vdW."], "in_general": "The cell is strained slightly along each independent direction, its atoms are relaxed, and the elastic constants are read from the stresses, in the ground state's own method and magnetic order. The moduli are Hill's means for a dense polycrystal at 0 K. They say how a perfect crystal gives at first, and nothing of when it yields or breaks. Our DFT code, VASP or ABINIT gives the forces and stresses, and our own scripts fit the constants to them. Outside our DFT code they also relax the atoms, and they correct VASP's stress for its cutoff."}, "notes": ["VASP strained the relaxed crystal, in optB88-vdW."], "structure": {"cell": {"a": 4.995, "c": 3.973}, "sites": [["La", "1a", 0, 0, 0], ["Ni", "2c", "1/3", "2/3", 0], ["Ni", "3g", 0.5, 0, 0.5]], "relaxed_in": "optB88-vdW", "starting_structure": "a measured one from the Crystallography Open Database"}, "values": {"bulk_modulus_in_GPa": 140, "shear_modulus_in_GPa": 57, "Young's_modulus_in_GPa": 151}, "notes_on_the_results": {"notes": ["Elastic constants in GPa (atoms relaxed under strains of about 2%, x along a and y in the plane of a and b): C₁₁ = 205, C₁₂ = 113, C₁₃ = 91.0, C₃₃ = 259, C₄₄ = 60.2.", "A polycrystal, by Hill's mean: bulk modulus 140 GPa, shear modulus 57.0 GPa, Young's modulus 151 GPa, Poisson's ratio 0.32."]}, "run_times": {"this_calculation": ["The learned potential PET-OMat, finite-difference Hessian to precondition DFT's relaxation, 5 runs (6 atoms): 1 to 14 s each on 4 vCPUs (AMD EPYC), summing to 31 s.", "VASP, optB88-vdW relaxation in a fixed cell for the elastic constants, 5 runs (6 atoms, 3,332 k-points, spin-polarised): from 8.1 min (1 step) to 3.1 h (2 steps) on 16 vCPUs, summing to 6.6 h.", "Together these used 105 vCPU-hours."]}}